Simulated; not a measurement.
{"formula": "MnIn(BO3)2", "space_group": "P-1", "property": "refractive index and optical absorption", "method": {"name": "r²SCAN+U by independent particles, moved to HSE06's gap, without excitons, local fields, phonons or spin–orbit coupling", "program": "dft", "known_error": "We have no test on magnets, and in our tests on 54 other crystals with direct gaps over 1.2 eV, it missed the refractive index measured below the gap by 3% on average."}, "notes": ["In a magnet one shift for all transitions is crude, and those within an ion's own shell, which colour many such crystals, are missing.", "Spin–orbit coupling, which is left out, may change the gap and this spectrum.", "The onsets share the error of HSE06's gap. In our tests on 44 magnetic insulators of 3d metals, HSE06 missed the measured gap, mostly an edge of absorption, by 0.7 eV on average, and was usually too wide.", "The remaining notes are on the crystal's structure and ground state.", "In our tests on oxides, the gap in r²SCAN with a U missed measured ones by 0.5 eV on average, and was about as often too wide as too narrow.", "r²SCAN+U can choose the wrong magnetic order, or give one to a crystal that really has none."], "values": {"refractive_index_at_long_wavelengths": 1.91, "electronic_permittivity": 3.63, "refractive_index_at_589_nm": 1.95, "refractive_index_at_589_nm_by_polarisation": {"at 60° from c": 1.8, "at 33° from c": 1.97, "at 22° from a": 2.07}, "birefringence_at_long_wavelengths": 0.229, "birefringence_at_589_nm": 0.27, "abbe_number": 24, "onset_of_direct_absorption_at_1_per_μm_eV": 3.25, "onset_above_band_gap_eV": 0.1, "onset_of_direct_absorption_at_10_per_μm_eV": 4.16, "direct_absorption_at_589_nm_per_μm": 0, "efficiency_of_an_ideal_solar_cell_0.5_μm_thick_by_direct_absorption_percent": 1.4}, "structure": {"cell": {"a": 4.661, "b": 4.73, "c": 5.626, "alpha": 89.87, "beta": 66.55, "gamma": 62.04}, "sites": [["Mn", "1a", 0, 0, 0], ["In", "1g", 0, 0.5, 0.5], ["B", "2i", 0.4956, 0.7575, 0.2366], ["O", "2i", 0.2042, 0.0363, 0.2335], ["O", "2i", 0.2166, 0.2231, 0.7641], ["O", "2i", 0.4985, 0.4699, 0.2517]], "relaxed_in": "r²SCAN+U (U = 1.7 eV on Mn)", "starting_structure": "a calculated one from the Alexandria database"}, "ground_state": {"method": "r²SCAN+U", "program": "dft", "energy_above_hull_meV_per_atom": 10, "magnetic_order": "antiferromagnetic"}, "notes_on_the_results": {"notes": ["Every transition is moved up by 1.56 eV, which makes the least direct gap 3.25 eV, as in HSE06. The band gap in HSE06 is 3.15 eV, and without phonons nothing is absorbed between the two.", "The transition across r²SCAN+U's least direct gap is weak: its Kane energy 2|p|²/m is 0.01 eV, as a mean over polarisations. No transition at that point up to 3.0 eV higher has a mean Kane energy of 1 eV.", "The polarisations' onsets lie close together: their spread, from where one reaches 1 per μm to where all do, is 0.03 eV.", "Up to 10 eV, the mean ε₂, smoothed, has peaks of 2.2 at 4.4 eV, 1.4 at 5.3 eV and 2.7 at 7.3 eV.", "Sunlight (AM1.5G) offers 1.2 mA/cm² above the band gap of 3.15 eV, of which a film 500 nm thick on a mirror, with no reflection at its front, absorbs 0.5 by direct transitions. With only the radiative loss of a perfect absorber with that gap, a film's efficiency would be 1.4%."]}, "run_times": {"this_property": ["HSE06 single point with band energies (20 atoms, 40 k-points, bands at 8 k-points, spin-polarised): 51 s on 16 vCPUs (AMD EPYC).", "r²SCAN+U single point with independent-particle optics, 2 runs (20 atoms, 216 k-points, spin-polarised): 33 s (1 k-point for the optics, 37 empty bands) and 18 min (59 empty bands) on 16 vCPUs (AMD EPYC).", "Together these used 5.1 vCPU-hours."]}}